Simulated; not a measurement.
{"formula": "Sr3RuC4", "space_group": "C2/m", "property": "electric field gradients and quadrupole couplings", "method": {"name": "r²SCAN", "program": "dft", "known_error": "In our tests on 74 crystals, 83 quadrupole couplings of various elements lay typically 10% from the measured ones, and within 25% four times in five, though small ones can be far off."}, "notes": ["The gradients are for atoms at rest. Vzz is the tensor's principal value of largest size. A coupling is the size of eQVzz/h, for the isotope's tabulated quadrupole moment Q (Stone, IAEA, INDC(NDS)-0833, 2021). A site's number counts its element's sites in the structure's order."], "values": {"sites": {"Sr1": {"Vzz_1e21_V_per_m2": 14.1, "asymmetry": 0.63, "isotope": "87Sr", "quadrupole_coupling_size_MHz": 104, "highest_NQR_line_MHz": 16.7}, "Sr2": {"Vzz_1e21_V_per_m2": -7.39, "asymmetry": 0.28, "isotope": "87Sr", "quadrupole_coupling_size_MHz": 54.5, "highest_NQR_line_MHz": 9.02}, "Ru": {"Vzz_1e21_V_per_m2": -28.6, "asymmetry": 0.19, "Vzz_axis": "towards a neighbouring C", "isotope": "101Ru", "quadrupole_coupling_size_MHz": 318, "highest_NQR_line_MHz": 94.7}, "C1": {"Vzz_1e21_V_per_m2": -4.96, "asymmetry": 0.18}, "C2": {"Vzz_1e21_V_per_m2": -5.54, "asymmetry": 0.05}}}, "structure": {"cell": {"a": 16.495, "b": 3.812, "c": 4.839, "beta": 101.44}, "sites": [["Sr", "2a", 0, 0, 0], ["Sr", "4i", 0.1687, 0, 0.7094], ["Ru", "2d", 0, 0.5, 0.5], ["C", "4i", 0.3378, 0, 0.8016], ["C", "4i", 0.3997, 0, 0.6757]], "relaxed_in": "r²SCAN", "starting_structure": "a calculated one from the Alexandria database"}, "ground_state": {"method": "r²SCAN", "program": "dft", "energy_above_hull_meV_per_atom": 47, "magnetic_order": "none"}, "notes_on_the_results": {"notes": ["By Löwdin's projections, Ru's d orbitals hold 7.44 electrons, and dxy + dx²−y² − (dxz + dyz)/2 − dz² is +0.56, with z along the axis of Vzz. These counts move charge from anions to cations, so they compare only between sites with like neighbours, and to about 0.03 electron. A positive imbalance makes Vzz more positive, but uneven p orbitals, which aren't counted, often outweigh it.", "At Sr1, Sr2, C1 and C2, a coarser mesh of k-points may change the gradient by up to a quarter, or by 0.04 × 10²¹ V/m² where it is small."]}, "run_times": {"this_property": ["r²SCAN single point with electric field gradients, 2 runs (8 atoms): 11 s (1,404 k-points) and 20 s (2,688 k-points) on 16 vCPUs (AMD EPYC).", "r²SCAN single point (8 atoms, 675 k-points): 8 s on 16 vCPUs (AMD EPYC).", "Together these used 10 vCPU-minutes."]}}